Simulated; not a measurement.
{"formula": "NiGa2S4", "space_group": "C2", "property": "effective masses", "method": {"name": "r²SCAN without spin–orbit coupling or phonons, as the bare bands' conductivity masses, averaged over each edge's carriers at 300 K", "program": "The DFT code and BoltzTraP2 26.3.1"}, "notes": ["A carrier's mass is the harmonic mean over directions.", "The distance to the next band is the least at one k-point, among the states within 0.1 eV of the edge.", "The moments are held in their order, which a real crystal may have lost at 300 K. Another order, even of nearly the same energy, can halve or double a heavy mass.", "The magnetic cell is 4 times as large as the crystal's primitive cell. That folds the bands, so the next band can be the same one, brought from another wavevector.", "The remaining notes are on the crystal's structure and ground state.", "r²SCAN can choose the wrong magnetic order, or give one to a crystal that really has none."], "caution": "Some of these results are doubtful; see the notes after them.", "values": {"electron_mass_mₑ": 7.1, "electron_masses_by_direction_mₑ": {"at 4° from the normal to the ab plane": 4.7, "at 4° from a": 7.3, "along b": 14}, "electron_density_of_states_mass_mₑ": 5.7, "effective_density_of_conduction_states_at_300_K_per_cm3": 3.4e+20, "distance_to_the_next_conduction_band_of_its_spin_eV": 0.01, "hole_mass_mₑ": 0.74, "hole_masses_by_direction_mₑ": {"normal to the ab plane": 0.32, "along b": 1.2, "along a": 40}, "hole_density_of_states_mass_mₑ": 1.2, "effective_density_of_valence_states_at_300_K_per_cm3": 3.3e+19, "distance_to_the_next_valence_band_of_its_spin_eV": 0.16}, "structure": {"cell": {"a": 7.364, "b": 10.14, "c": 5.288, "beta": 133.08}, "sites": [["Ni", "2a", 0, 0, 0], ["Ga", "2a", 0, 0.4832, 0], ["Ga", "2b", 0, 0.7386, 0.5], ["S", "4c", 0.244, 0.8572, 0.0029], ["S", "4c", 0.2492, 0.6098, 0.489]], "relaxed_in": "r²SCAN", "starting_structure": "a calculated one from the Alexandria database"}, "ground_state": {"method": "r²SCAN", "program": "dft", "energy_above_hull_meV_per_atom": 52, "magnetic_order": "antiferromagnetic"}, "notes_on_the_results": {"notes": ["The gap of these bands, 0.72 eV, is well under HSE06's, 2.24, but HSE06 can overstate the gaps of such compounds, so either may be the nearer.", "The remaining notes are on the crystal's structure and ground state.", "The crystal's relaxation began in space group I-4 with 7 atoms in the primitive cell, and didn't keep that symmetry.", "The crystal lies 52 meV per atom above another structure of this formula, one from the Materials Project in space group P-3m1.", "Without a U, the gap in r²SCAN of a compound with moments on an open d shell can be several times too narrow."], "on_the_method": {"known_error": "We have no test on magnets or on bands as narrow as its electrons', whose masses depend strongly on the functional, and whose real carriers often hop as small polarons."}}, "run_times": {"this_property": ["r²SCAN single point with band energies, 6 runs (28 atoms, 128 k-points, spin-polarised): from 67 s (bands at 32 k-points) to 4.8 min (bands at 320 k-points) on 16 vCPUs (AMD EPYC), summing to 18 min.", "BoltzTraP2, band interpolation and Boltzmann transport (28 atoms, 14 bands, 659 irreducible k-points): 16 s on 4 vCPUs (AMD EPYC).", "Together these used 4.8 vCPU-hours."]}}